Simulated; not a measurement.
{"formula": "MgTiO3", "space_group": "R3c", "property": "point defect", "of": {"defect": "Al on Mg's site"}, "method": {"name": "r²SCAN supercell at one k-point, searched from several starting structures in PBEsol, corrected for its size, and set against HSE06's band edges", "program": "VASP 6.6.1, with our DFT code for the band edges and the permittivity, and pydefect 0.10.1 for the correction", "known_error": "Twenty donors' levels were 0.15 eV from measured ones on average, but the seven deeper than 0.1 eV were 0.4 off and the worst 1.4; formation energies were 0.5 eV off for Schottky and Frenkel pairs, nearly all in halides, and a like calculation of neutral oxygen vacancies was 0.8 eV off."}, "notes": ["Charges from +1 to −1 were calculated, in a supercell of 80 atoms whose images lie 10.1 Å apart. There, at one mean-value k-point, away from Γ, VASP relaxed eight defect structures with PBEsol, and then, with r²SCAN, the best at each charge that the defect held. A relaxation stops, often at its first step in the second functional, once it is predicted to gain under 4 meV more in the first or 8 meV in the second, and that gain is counted. One that runs out of steps may have up to 50 meV left. The size correction (after Kumagai and Oba) uses a static permittivity of 17 to 24 by axis.", "Only the nearest neighbours are listed, so longer bonds may be left out. In such a compound of Ti, HSE06's gap may be too wide as well as too narrow, and the levels' depths err with it. The edges' error also passes into the formation energies of charged states, and of those with a shallow or localised carrier.", "The remaining notes are on the crystal's structure and ground state.", "In a wide-gap oxide of Ti, V, Nb, Ta, Mo or W, the gap in r²SCAN is typically 0 to 15% below the measured edge of absorption, by our tests."], "caution": "Some of these results are doubtful; see the notes after them.", "values": {"host_band_gap_eV": 5.11, "stable_charges": [1, 0], "further_charges_may_be_stable": true, "transition_levels": [{"charges": "+1/0", "above_valence_band_eV": 4.24, "below_conduction_band_eV": 0.87, "kind": "electron localised at the defect"}], "formation_energy_with_fermi_level_at_valence_band_top_eV": {"+1": -3.6, "0": 0.64}, "formation_energy_with_fermi_level_in_mid_gap_eV": -1.05, "growth_for_these_energies": {"favours_the_defect": "most", "chemical_potentials_from_elements_at_0_K_eV": {"Al": -2.17, "Mg": -1.86}, "in_equilibrium_with": ["solid Mg₂TiO₄ from the Materials Project", "solid MgAl₂O₄ from the Materials Project", "solid Mg₁₁Ti₂₅O₆₀ from the Materials Project"]}, "unpaired_electrons": {"+1": 0, "0": 1}, "capture_of_a_carrier": {"charge_before": 0, "captures": "hole", "zero_phonon_line_eV": 4.24, "relaxation_energy_eV": 0.85, "mean_phonon_energy_meV": 81, "huang_rhys_factor": 10.4, "classical_barrier_to_nonradiative_capture_eV": 3.39, "emission_peak_if_radiative_eV": 3.39, "emission_width_at_300_K_eV": 0.65}}, "structure": {"cell": {"a": 5.069, "c": 13.74}, "sites": [["Mg", "6a", 0, 0, 0], ["Ti", "6a", 0, 0, 0.2141], ["O", "18b", 0.0426, 0.3465, 0.2735]], "relaxed_in": "r²SCAN", "starting_structure": "a calculated one from the Materials Cloud three-dimensional crystals database, as copied in the data set Massive Atomic Diversity"}, "ground_state": {"method": "r²SCAN", "program": "our DFT code", "energy_above_hull_meV_per_atom": 21, "magnetic_order": "none"}, "notes_on_the_results": {"notes": ["Aligned by the mean electrostatic potential, HSE06's valence-band top lies 0.71 eV below r²SCAN's, and its conduction-band bottom 0.54 eV above r²SCAN's, whose gap is 3.86 eV with the supercell's settings. Unless it is said below, a deep level stays put while those edges move, so its depth changes by that edge's shift.", "At the level (+1/0) the electron is localised on a single Ti (one with 6 O neighbours). Its energy is taken from the orbital that it fills, in the distorted cell with that orbital empty, since r²SCAN would spread it out, and moves with the conduction-band bottom from r²SCAN to HSE06. It isn't known whether the defect can turn negative, since no starting structure put a second electron into the first one's distortion.", "At a charge of +1, it has 6 O at 1.92 to 1.98 Å, where Mg had 6 O at 2.05 to 2.14 Å. At a charge of 0 the defect has the localised electron. 81% of its orbital is on one Ti. The Ti's 6 bonds to O, of 1.88 to 2.11 Å, lengthen by between 0.00 and 0.15 Å.", "These energies put the crystal 1 meV per atom above its competing phases of other formulas, which is within the functional's error, so it is taken as level with them, which narrows the chemical potentials' range or fixes them.", "At a charge of 0 the defect can capture a hole from the valence-band top, which frees 4.24 eV. The atoms then move, by 1.1 amu^½ Å in mass-weighted distance, and give 0.85 eV to phonons, so the emission peaks at 3.39 eV. Of that relaxation, 0.31 eV is the correction for the cell's size, mostly for the ions' polarisation beyond it. The motion and its forces are only those within the cell. By the forces that set off that motion, the phonons' mean energy is 81 meV, and so the Huang–Rhys factor is 10. That makes the band 0.62 eV wide at half its height in the cold, and 0.65 eV at 300 K. The two states' parabolas cross 3.4 eV up, which is the classical barrier to capture without light. Any error in HSE06's gap passes into these energies. Stiff modes rule the phonons' mean energy, so the Huang–Rhys factor is a lower bound. The hole is taken from its band's edge, though by this method it first traps itself in this crystal, by 0.64 eV, which would lower the zero-phonon line by as much. In our tests in GaN, this method's emission peaks were 0.15 to 0.9 eV too low.", "At a charge of −1 the extra electrons spread widely from each of the search's usual starting structures that settled in PBEsol, whose conduction band lies too low. So four distorted starting structures were relaxed again at a k-point where that band lies 0.08 eV higher. None gave a settled structure with those electrons localised in the gap. A DX centre isn't ruled out.", "By this method an electron also traps itself in the perfect crystal, by 0.50 eV, so no more than the rest of its depth binds it to the defect.", "O₂ is taken as no richer than at 1000 K and 1 bar, and all else is at 0 K. With the Fermi level less than 3.60 eV above the valence-band top its energy is below zero, so it would form until it had pushed the Fermi level back.", "The remaining notes are on the crystal's structure and ground state.", "The crystal lies 21 meV per atom above another structure of this formula, a measured one (COD 9003758) in space group R-3."]}, "run_times": {"this_property": ["Our DFT code, r²SCAN single point (10 atoms, 108 k-points): 6 s on 4 vCPUs (AMD EPYC).", "Our DFT code, HSE06 single point with band energies (10 atoms, 4×4×4 k-mesh, bands at 4 k-points): 18 s on 16 vCPUs (AMD EPYC).", "Our DFT code, r²SCAN single point with band energies (10 atoms, 6×6×6 k-mesh, bands at 4 k-points): 10 s on 4 vCPUs (AMD EPYC).", "Our DFT code, r²SCAN DFPT Γ-point phonons, permittivity and Born charges with their ground state (10 atoms, 108 k-points, further k-points of its own for the field's response): 14 s on 16 vCPUs (AMD EPYC).", "pydefect, finite-size charge corrections, 15 runs: 2 to 4 s each on 4 vCPUs (AMD EPYC), summing to 39 s.", "Its runs, timed or not, include those on the perfect crystal, and any on an element, but not those behind its hull of competing phases."]}}